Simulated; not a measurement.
{"formula": "Y3Zn4Ge4", "space_group": "Immm", "property": "orbital make-up of the electronic states", "method": {"name": "r²SCAN, with Löwdin's projections of the states", "program": "our DFT code", "known_error": "In our tests on 61 crystals, our DFT code and VASP agreed within 0.05 eV on a centre and 1 point on a share nine times in ten, but another choice of orbitals often changes a share by 10 to 60% of itself, and typically moves a centre by 0.1 eV, or by 0.3 for an early metal's d and 0.7 for a metal's p."}, "notes": ["Our DFT code projects the states on free atoms' orbitals, made orthogonal by Löwdin's method, and our own script averages over energy, so counts and shares are approximate.", "A shell's centre is the mean energy of the middle 80% of its filled states, over all its element's atoms, and its marks are the means around their 10% and 90% points. Its count includes its share of the bonds, so a formally empty shell has one too.", "In our tests against measurement (in arXiv:1505.05245 and arXiv:2007.11150), r²SCAN put the d states of Zn and Cd 1.6 to 3.2 eV too high.", "Energies are from the Fermi level, and states are counted down to −17 eV. A shell may have gaps between its marks, so its centre is a mean and needn't be a level. Weight in a distant band can pull a mark far out, and the centre too.", "Densities of states are of both spins, and are converged to about 5%, except beside narrow peaks and in dips. Those at the Fermi level are averaged over about 0.1 eV, so beside a steep edge they take in its tail.", "The rest of the states lies in shells that aren't named, such as most elements' outer s, or in no orbital, as between the atoms. Most metals' empty p shells aren't projected on, so their neighbours' counts and shares take in part of that weight.", "The d shell of Y is wide enough to take in part of the neighbours' states, so its weight in the filled states and at the Fermi level can be too high."], "structure": {"cell": {"a": 4.072, "b": 4.151, "c": 24.986}, "sites": [["Y", "2a", 0, 0, 0], ["Y", "4j", 0.5, 0, 0.3578], ["Zn", "4i", 0, 0, 0.2506], ["Zn", "4j", 0.5, 0, 0.0941], ["Ge", "4i", 0, 0, 0.4514], ["Ge", "4j", 0.5, 0, 0.1894]], "relaxed_in": "r²SCAN", "starting_structure": "a calculated one from the Open Quantum Materials Database"}, "values": {"filled_shells": {"Y 4d": {"electrons_per_atom": 2.4, "centre_eV": -2.52, "lower_mark_eV": -8.1, "upper_mark_eV": -0.3}, "Zn 3d": {"electrons_per_atom": 9.9, "centre_eV": -8.14, "lower_mark_eV": -8.5, "upper_mark_eV": -7.8}, "Ge 4s": {"electrons_per_atom": 1.4, "centre_eV": -9.6, "lower_mark_eV": -11.3, "upper_mark_eV": -4.7}, "Ge 4p": {"electrons_per_atom": 3.6, "centre_eV": -3.51, "lower_mark_eV": -7.1, "upper_mark_eV": -1.4}}, "states_at_the_fermi_level_per_eV_per_atom": 0.25, "mean_states_per_eV_per_atom_in_ranges_from_the_fermi_level": {"−1.5 to 0 eV": 0.31, "−0.3 to 0 eV": 0.31, "0 to 0.3 eV": 0.21, "0 to 1.5 eV": 0.34}, "shares_at_the_fermi_level_percent": {"Y 4d": 64, "Ge 4p": 19, "Zn 3d": 1, "Ge 4s": 1, "the rest": 15}, "states_at_the_fermi_level_per_eV_per_atom_of_its_element": {"Y 4d": 0.59, "Zn 3d": 0.01, "Ge 4s": 0.009, "Ge 4p": 0.13}}, "ground_state": {"method": "r²SCAN", "program": "our DFT code", "energy_above_hull_meV_per_atom": 47, "magnetic_order": "none"}, "notes_on_the_results": {"notes": ["Within 1.5 eV of the Fermi level the density of states, per eV and atom and averaged over about 0.1 eV, is highest (0.54) at +1.15 eV. Within 1.5 eV of the Fermi level it is lowest (0.16) at +0.50 eV."]}, "run_times": {"this_property": ["Our DFT code, r²SCAN single point with density of states (11 atoms, 9×9×9 k-mesh, 16×16×16 k-mesh for the density of states): 55 s on 16 vCPUs (AMD EPYC)."]}}